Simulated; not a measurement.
{"material": "amorphous SiO₂/largely crystalline HfO₂ with an oxide layer of V, at 3.6×10¹⁴ cations/cm²", "family": "thinner and thicker dipole layers between amorphous silica and largely crystalline hafnia", "design": {"dopant": "V", "codopant": null, "share": 50, "cations": 4}, "added_cations_1e14_per_cm2": {"V": 3.63}, "method": "Learned potentials made this structure. NEP89 quenched the two films, and PET-MAD relaxed them, and then, with every mass set to 25 u, melted the middle of the stack at 5000 K, held it at 3200 K for 4.5 ps, cooled it to 1400 K in 9 ps and then to 100 K, and relaxed it. r²SCAN at 500 eV (PAW, Γ point, dipole correction) then relaxed it for up to 12 steps, towards 0.12 eV/Å. Atoms tagged 0 stayed where the potentials put them, and those tagged 2 moved as one body. The undoped stacks' and crystalline oxides' values were calculated beforehand in the DFT code, with the same PAW files. A threshold shift is the vacuum step of a blank, which is the same stack with a layer of HfO₂, less this stack's. The blank's layer has as many cations as this one. What HSE06 adds to the blank is taken from a blank with eight. No cell was tested for whether bonds still join the silica to the hafnia.", "check_against_measurements": "At this dose the method failed its check. With La, Al and Y, mean shifts from the blank were 0.165 V off, where predicting no shift gives 0.166, though the three came out in the measured order. From the stack with no layer, which wasn't the check's zero, they were 0.05 V off. The measured values were interpolated or scaled from other doses, and the other elements and quantities are unchecked at this one. No measured shift was compared for V.", "limits": "There is no silicon channel, gate metal or fixed charge, and the layer was put at the interface by hand. The potentials have no explicit long-range electrostatics. PET-MAD's energies favour large dipoles more than r²SCAN's do, so it probably exaggerates differences between layers. The slab's free faces can set its gap. The melt's height is fixed by an assumed volume for each oxide, which the added thickness mostly repeats.", "note": "This is one small glass. Its step scatters from glass to glass by 0.6 to 1.2 V, depending on the layer, so only the mean of many is a prediction. A state's shares are as the DFT code divides it among the atoms, and another division would give other shares.", "zero_of_the_shifts": "The blank only adds HfO₂ to HfO₂, which should shift nothing, yet its vacuum step lies 0.21 ± 0.05 V from that of the stack with no layer, for an unknown cause. So the zero of these shifts is unsure by about that much, and those from the blank were mostly more negative than the measured ones. This layer's mean shift is negative from the blank and positive from the stack with no layer, so the calculation doesn't show which way it moves a threshold.", "threshold_shift_of_all_cells_V": {"mean": -0.183, "standard_error": 0.064, "cells": 127, "mean_from_the_stack_with_no_layer": 0.032}, "r2SCAN": {"vacuum_step_hafnia_less_silica_eV": -0.198, "slab_gap_eV": 1.267, "highest_filled_state_shares": {"O": 0.96, "Si": 0.0, "Hf": 0.04, "V": 0.0}, "lowest_empty_state_shares": {"O": 0.27, "Si": 0.0, "Hf": 0.04, "V": 0.69}, "threshold_shift_V": -1.177, "largest_force_left_eV_per_angstrom": 0.081, "dopants": {"V": {"effective_coordination_number": 3.99, "oxygen_bond_angstrom": 1.738, "share_of_its_oxygens_on_Si": 0.06, "share_of_its_oxygens_on_Hf": 0.94}}, "Si_O_Si_bridges": 45, "oxygens_on_one_Si": 6, "O_O_bonds": 0}, "structure_from_the_learned_potentials": {"cell_angstrom": [10.5, 10.5, 28.0], "elements": "O O O O Si O O Si O O O Si O O Si O O Si O O O O O O O O O O Si O Si O Si O O Si O Si O O O O Si O Si O O Si O O Si Si Si O O Si O O O O O Si Si O Si Si O Si Si Si O O O O O O O O O O Hf Hf Hf Hf Hf O Hf O O Hf Hf O O O O O O O O Hf O O O Hf Hf O Hf O O Hf Hf O Hf O O Hf O O O O O O Hf O O Hf Hf Hf O O Hf Hf Hf O Hf O O O O O O O O O V O O V O O V V O O O O O O", "tags": "01000010101100001000110010110110011101110110101010101000111111100011011021212121222121112212122222112212122111122221211112211211211122221111122111111111111111", "positions_angstrom": [[1.927, 1.31, 7.512], [9.324, 0.636, 11.848], [3.949, 4.829, 5.74], [0.362, 1.265, 5.391], [1.901, 1.433, 5.879], [4.692, 8.739, 5.256], [5.176, 6.299, 13.857], [2.369, 4.428, 5.87], [1.216, 1.528, 12.172], [0.579, 6.617, 7.314], [10.281, 6.547, 11.893], [4.164, 5.516, 12.822], [9.398, 4.539, 7.092], [5.057, 4.369, 7.941], [8.849, 8.543, 5.936], [2.846, 0.21, 5.364], [0.761, 9.395, 11.818], [0.757, 1.27, 8.628], [10.086, 7.746, 5.215], [2.122, 8.178, 5.735], [7.844, 9.003, 12.313], [8.732, 4.68, 10.939], [7.41, 8.107, 5.303], [7.438, 3.297, 8.317], [5.413, 2.811, 10.052], [5.612, 6.641, 6.55], [4.928, 7.884, 9.399], [2.626, 8.432, 10.377], [5.364, 5.053, 6.51], [0.703, 4.081, 11.746], [4.365, 2.814, 11.283], [6.166, 9.104, 7.374], [8.04, 3.655, 6.84], [2.871, 3.034, 10.746], [0.248, 5.248, 9.437], [9.054, 8.24, 9.106], [9.86, 1.13, 7.824], [0.255, 0.266, 12.532], [4.426, 1.268, 11.836], [0.593, 2.469, 9.689], [2.357, 2.89, 5.317], [8.459, 9.596, 9.79], [7.627, 5.829, 10.635], [6.804, 4.389, 6.029], [1.337, 2.732, 11.109], [1.598, 4.3, 7.326], [4.932, 9.049, 11.74], [5.981, 8.136, 6.067], [6.799, 0.545, 11.254], [1.528, 5.65, 5.116], [5.272, 0.096, 11.1], [9.491, 1.085, 6.236], [6.1, 3.86, 9.05], [8.904, 10.156, 5.785], [3.611, 9.394, 7.562], [0.962, 7.053, 5.797], [4.663, 4.047, 12.313], [0.114, 8.152, 9.532], [8.28, 6.966, 9.704], [1.192, 10.495, 9.509], [6.388, 5.194, 9.879], [8.156, 10.183, 11.278], [4.084, 7.926, 10.785], [8.875, 8.168, 7.51], [4.966, 9.235, 8.453], [0.256, 5.11, 7.83], [3.944, 6.525, 11.568], [10.274, 5.158, 10.979], [3.306, 9.262, 5.963], [1.167, 9.097, 10.287], [4.976, 10.461, 9.508], [8.444, 2.309, 6.016], [2.594, 6.546, 22.822], [7.731, 0.333, 16.799], [2.59, 1.297, 22.825], [4.584, 4.68, 17.7], [6.092, 8.986, 22.881], [3.09, 1.964, 17.718], [4.339, 1.337, 20.871], [3.194, 8.711, 15.008], [9.592, 5.175, 21.351], [4.342, 2.59, 22.455], [0.843, 7.839, 22.452], [6.52, 4.041, 17.639], [7.841, 7.839, 22.452], [0.207, 10.372, 14.076], [8.08, 6.673, 18.754], [0.055, 5.465, 16.714], [7.841, 1.339, 20.87], [0.842, 2.589, 22.453], [0.68, 9.678, 18.577], [2.592, 8.987, 22.884], [8.412, 7.464, 14.379], [0.843, 4.06, 21.064], [0.838, 1.338, 20.869], [2.592, 3.738, 22.882], [9.59, 6.543, 22.823], [7.839, 6.589, 20.868], [10.044, 5.16, 14.094], [1.225, 9.386, 15.477], [6.09, 6.546, 22.823], [9.592, 3.735, 22.876], [0.721, 7.454, 14.427], [2.594, 10.425, 21.356], [4.4, 5.352, 15.704], [6.092, 1.297, 22.825], [6.092, 5.176, 21.352], [4.496, 9.927, 17.103], [7.368, 8.071, 17.606], [1.322, 4.719, 15.174], [4.352, 0.712, 18.712], [7.841, 9.312, 21.065], [6.092, 10.426, 21.355], [9.592, 8.983, 22.876], [6.092, 3.737, 22.879], [8.041, 9.064, 16.128], [4.34, 6.587, 20.866], [5.906, 2.201, 18.312], [6.025, 4.31, 15.721], [2.544, 10.312, 19.239], [6.547, 5.376, 19.176], [4.342, 4.06, 21.065], [4.341, 7.838, 22.453], [9.485, 0.096, 19.161], [1.079, 0.436, 16.929], [7.842, 2.59, 22.453], [6.706, 7.768, 13.3], [7.694, 1.028, 18.638], [4.342, 9.31, 21.066], [2.286, 5.342, 19.237], [2.82, 3.963, 17.935], [1.008, 6.572, 18.239], [9.593, 10.425, 21.353], [0.846, 9.312, 21.066], [2.592, 5.175, 21.352], [7.841, 4.062, 21.064], [2.423, 5.678, 16.648], [0.692, 3.358, 17.862], [6.142, 10.381, 19.265], [9.757, 5.238, 19.18], [9.972, 9.022, 16.374], [9.592, 1.293, 22.825], [0.841, 6.586, 20.868], [0.717, 2.775, 15.242], [9.684, 4.173, 17.798], [10.009, 7.814, 18.825], [2.94, 3.505, 15.83], [1.95, 1.81, 16.065], [7.075, 6.375, 12.017], [2.59, 0.81, 14.974], [9.931, 6.745, 13.649], [4.608, 8.73, 15.922], [8.175, 5.28, 17.235], [2.93, 5.283, 13.894], [8.447, 2.925, 18.01], [4.806, 7.169, 16.522], [6.144, 8.94, 14.948], [1.708, 8.274, 17.452]]}, "structure_after_r2SCAN": {"cell_angstrom": [10.5, 10.5, 28.0], "elements": "O O O O Si O O Si O O O Si O O Si O O Si O O O O O O O O O O Si O Si O Si O O Si O Si O O O O Si O Si O O Si O O Si Si Si O O Si O O O O O Si Si O Si Si O Si Si Si O O O O O O O O O O Hf Hf Hf Hf Hf O Hf O O Hf Hf O O O O O O O O Hf O O O Hf Hf O Hf O O Hf Hf O Hf O O Hf O O O O O O Hf O O Hf Hf Hf O O Hf Hf Hf O Hf O O O O O O O O O V O O V O O V V O O O O O O", "tags": "01000010101100001000110010110110011101110110101010101000111111100011011021212121222121112212122222112212122111122221211112211211211122221111122111111111111111", "positions_angstrom": [[1.927, 1.31, 7.512], [9.337, 0.587, 12.037], [3.949, 4.829, 5.74], [0.362, 1.265, 5.391], [1.901, 1.433, 5.879], [4.692, 8.739, 5.256], [5.396, 6.277, 13.954], [2.369, 4.428, 5.87], [1.292, 1.478, 12.088], [0.579, 6.617, 7.314], [10.42, 6.502, 11.897], [4.295, 5.582, 12.93], [9.398, 4.539, 7.092], [5.057, 4.369, 7.941], [8.849, 8.543, 5.936], [2.846, 0.21, 5.364], [0.731, 9.362, 11.798], [0.757, 1.27, 8.628], [10.086, 7.746, 5.215], [2.122, 8.178, 5.735], [7.85, 8.963, 12.396], [8.74, 4.718, 10.942], [7.41, 8.107, 5.303], [7.438, 3.297, 8.317], [5.449, 2.872, 10.073], [5.612, 6.641, 6.55], [4.925, 7.917, 9.438], [2.599, 8.369, 10.363], [5.364, 5.053, 6.51], [0.67, 4.019, 11.737], [4.407, 2.901, 11.306], [6.166, 9.104, 7.374], [8.04, 3.655, 6.84], [2.908, 3.136, 10.779], [0.257, 5.24, 9.432], [9.066, 8.274, 9.115], [9.86, 1.13, 7.824], [0.348, 0.245, 12.565], [4.466, 1.353, 11.82], [0.648, 2.485, 9.662], [2.357, 2.89, 5.317], [8.523, 9.615, 9.876], [7.637, 5.863, 10.625], [6.804, 4.389, 6.029], [1.386, 2.73, 11.089], [1.598, 4.3, 7.326], [4.81, 9.192, 11.711], [5.981, 8.136, 6.067], [6.822, 0.524, 11.299], [1.528, 5.65, 5.116], [5.276, 0.156, 11.076], [9.491, 1.085, 6.236], [6.117, 3.894, 9.045], [8.904, 10.156, 5.785], [3.611, 9.394, 7.562], [0.962, 7.053, 5.797], [4.749, 4.122, 12.334], [0.13, 8.143, 9.491], [8.292, 7.009, 9.717], [1.188, 10.489, 9.504], [6.42, 5.252, 9.818], [8.177, 10.163, 11.381], [4.082, 7.987, 10.838], [8.875, 8.168, 7.51], [4.966, 9.235, 8.453], [0.256, 5.11, 7.83], [4.011, 6.63, 11.718], [10.297, 5.132, 10.977], [3.306, 9.262, 5.963], [1.168, 9.081, 10.274], [5.037, 10.508, 9.463], [8.444, 2.309, 6.016], [3.131, 6.536, 22.942], [8.234, 0.329, 16.932], [3.126, 1.287, 22.945], [5.045, 4.618, 17.815], [6.628, 8.976, 23.001], [3.562, 1.915, 17.841], [4.876, 1.326, 20.991], [3.586, 8.676, 15.152], [10.129, 5.165, 21.47], [4.879, 2.579, 22.575], [1.38, 7.828, 22.572], [6.968, 4.047, 17.75], [8.377, 7.829, 22.572], [0.554, 10.412, 14.111], [8.593, 6.735, 18.903], [0.449, 5.694, 16.782], [8.378, 1.329, 20.99], [1.379, 2.578, 22.573], [1.236, 9.713, 18.701], [3.129, 8.977, 23.004], [8.822, 7.339, 14.408], [1.38, 4.05, 21.184], [1.375, 1.328, 20.989], [3.129, 3.728, 23.002], [10.127, 6.533, 22.943], [8.376, 6.578, 20.988], [10.593, 5.169, 14.201], [1.586, 9.397, 15.487], [6.627, 6.535, 22.942], [10.129, 3.724, 22.996], [1.114, 7.618, 14.268], [3.131, 10.415, 21.476], [4.796, 5.282, 15.815], [6.628, 1.286, 22.945], [6.628, 5.165, 21.472], [4.975, 9.877, 17.244], [7.815, 8.077, 17.746], [1.687, 4.608, 15.447], [4.885, 0.701, 18.826], [8.378, 9.302, 21.185], [6.629, 10.415, 21.475], [10.129, 8.973, 22.996], [6.629, 3.727, 22.999], [8.435, 9.067, 16.24], [4.876, 6.576, 20.986], [6.417, 2.199, 18.413], [6.518, 4.398, 15.827], [3.081, 10.303, 19.359], [7.08, 5.363, 19.274], [4.878, 4.05, 21.185], [4.878, 7.827, 22.572], [10.011, 0.094, 19.271], [1.526, 0.408, 16.998], [8.379, 2.579, 22.573], [7.061, 7.592, 13.503], [8.232, 1.04, 18.768], [4.879, 9.3, 21.186], [2.776, 5.302, 19.365], [3.273, 3.909, 18.08], [1.524, 6.58, 18.35], [10.13, 10.415, 21.473], [1.382, 9.301, 21.186], [3.129, 5.164, 21.472], [8.378, 4.051, 21.184], [2.879, 5.62, 16.82], [1.18, 3.547, 17.567], [6.686, 10.395, 19.38], [10.254, 5.19, 19.286], [10.368, 8.938, 16.351], [10.129, 1.283, 22.945], [1.378, 6.576, 20.988], [1.253, 2.618, 15.2], [10.072, 4.303, 17.828], [10.48, 7.79, 18.934], [3.442, 3.459, 15.939], [2.46, 1.762, 16.119], [7.075, 6.376, 12.009], [3.097, 0.732, 15.055], [10.36, 6.719, 13.674], [4.996, 8.669, 16.068], [8.663, 5.321, 17.307], [3.142, 5.284, 14.057], [8.973, 2.956, 18.1], [5.189, 7.109, 16.666], [6.544, 8.857, 15.097], [2.157, 8.293, 17.556]]}, "run_times": ["melt and quench of 2 cells with the learned potential PET-MAD, 64 runs (158 atoms): 4,164 to 5,514 s each on 4 vCPUs (AMD EPYC).", "r²SCAN relaxation, 128 runs (158 atoms): 107 to 878 s each on 16 vCPUs (AMD EPYC, Intel Xeon).", "HSE06 single point, 4 runs (158 atoms): 490 to 1,251 s each on 16 vCPUs (AMD EPYC, Intel Xeon)."]}